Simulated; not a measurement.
{"formula": "La3Pd2Cu3", "space_group": "Cmcm", "property": "electric field gradients and quadrupole couplings", "method": {"name": "r²SCAN", "program": "our DFT code", "known_error": "In our tests on 74 crystals, 83 quadrupole couplings of various elements lay typically 10% from the measured ones, and within 25% four times in five, though small ones can be far off."}, "notes": ["The gradients are for atoms at rest. Vzz is the tensor's principal value of largest size. A coupling is the size of eQVzz/h, for the isotope's tabulated quadrupole moment Q (Stone, IAEA, INDC(NDS)-0833, 2021). A site's number counts its element's sites in the structure's order.", "The gradient at Pd is what is left of large parts that cancel. In our repeats of gradients over 0.3 × 10²¹ V/m² that passed our other checks, our DFT code's and VASP's sizes differed by over a quarter at 3 of 36 sites of Pd and 12 of 55 of Pt."], "caution": "Some of these results are doubtful; see the notes after them.", "values": {"sites": {"La1": {"Vzz_1e21_V_per_m2": 6.79, "asymmetry": 0.32, "isotope": "139La", "quadrupole_coupling_size_MHz": 33.8, "highest_NQR_line_MHz": 7.17}, "La2": {"Vzz_1e21_V_per_m2": 1.91, "asymmetry": 0.52, "isotope": "139La", "quadrupole_coupling_size_MHz": 9.5, "highest_NQR_line_MHz": 1.98}, "Pd": {"Vzz_1e21_V_per_m2": -9.81, "asymmetry": 0.94, "isotope": "105Pd", "quadrupole_coupling_size_MHz": 157, "highest_NQR_line_MHz": 41.8}, "Cu1": {"Vzz_1e21_V_per_m2": -5.1, "asymmetry": 0.08, "Vzz_axis": "along c", "isotope": "63Cu", "quadrupole_coupling_size_MHz": 27.1, "highest_NQR_line_MHz": 13.6}, "Cu2": {"Vzz_1e21_V_per_m2": 6.3, "asymmetry": 0.43, "Vzz_axis": "at 89° to its shortest bond (to Cu)", "isotope": "63Cu", "quadrupole_coupling_size_MHz": 33.5, "highest_NQR_line_MHz": 17.3}}}, "structure": {"cell": {"a": 4.214, "b": 10.772, "c": 15.954}, "sites": [["La", "4c", 0, 0.1098, 0.25], ["La", "8f", 0, 0.3777, 0.0898], ["Pd", "8f", 0, 0.3205, 0.6164], ["Cu", "4c", 0, 0.8229, 0.25], ["Cu", "8f", 0, 0.0856, 0.0491]], "relaxed_in": "r²SCAN", "starting_structure": "a calculated one from the Alexandria database"}, "ground_state": {"method": "r²SCAN", "program": "our DFT code", "energy_above_hull_meV_per_atom": 29, "magnetic_order": "none"}, "notes_on_the_results": {"notes": ["By Löwdin's projections, Cu1's d orbitals hold 9.73 electrons, and dxy + dx²−y² − (dxz + dyz)/2 − dz² is −0.01, with z along the axis of Vzz; Cu2's d orbitals hold 9.73 electrons, and dxy + dx²−y² − (dxz + dyz)/2 − dz² is 0.00, with z along the axis of Vzz. These counts move charge from anions to cations, so they compare only between sites with like neighbours, and to about 0.03 electron. A positive imbalance makes Vzz more positive, but uneven p orbitals, which aren't counted, often outweigh it.", "At La1, La2 and Pd, a coarser mesh of k-points may change the gradient by up to a quarter, or by 0.04 × 10²¹ V/m² where it is small.", "Where the asymmetry is near 1, Vzz's sign and axis say little."]}, "run_times": {"this_property": ["Our DFT code, r²SCAN single point with electric field gradients, 2 runs (16 atoms): 22 s (288 k-points) and 26 s (576 k-points) on 16 vCPUs (AMD EPYC).", "Our DFT code, r²SCAN single point (16 atoms, 288 k-points): 30 s on 16 vCPUs (AMD EPYC).", "Together these used 21 vCPU-minutes."]}}